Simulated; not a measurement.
{"formula": "Mn3TeO6", "space_group": "R-3", "property": "electronic permittivity and Born charges", "method": {"name": "HSE06 perturbation theory, with the ions held, on the structure from r²SCAN+U (U = 1.7 eV on Mn), in its magnetic order and averaged over that order's domains", "program": "dft", "known_error": "In our tests of HSE06 on 15 magnetic insulators, beside four in which it gave no value or didn't finish, the electronic permittivity was typically 6% from the measured one, and no crystal's mean error was much over 10%, except in two compounds of Eu, whose values were 20 and 51% too high."}, "notes": ["The indices and the reflectance, at normal incidence, hold well below the gap and above the vibrations, and the polarisability is by Clausius and Mossotti's relation. A single permittivity is a mean over directions, and the single index and the reflectance follow from the mean electronic permittivity. The principal indices are listed lowest first, and the birefringence is their spread.", "Tensors have x along a and y in the plane of a and b, and a Born tensor is that of the atom at its site's listed position, with a row for each direction of the field. An element's sites are numbered in the structure's order.", "The structure's stability wasn't tested in HSE06.", "The values leave out spin–orbit coupling.", "The remaining notes are on the crystal's structure and ground state.", "In our tests on oxides of divalent Mn or Ni, the gap in r²SCAN with a U was mostly too narrow, by up to 1.8 eV.", "r²SCAN+U can choose the wrong magnetic order, or give one to a crystal that really has none."], "structure": {"cell": {"a": 8.885, "c": 10.714}, "sites": [["Mn", "18f", 0.0382, 0.264, 0.2134], ["Te", "3a", 0, 0, 0], ["Te", "3b", 0, 0, 0.5], ["O", "18f", 0.0265, 0.1831, 0.889], ["O", "18f", 0.0318, 0.1974, 0.403]], "relaxed_in": "r²SCAN+U (U = 1.7 eV on Mn)", "starting_structure": "a measured one from the Crystallography Open Database"}, "values": {"electronic_permittivity": 3.76, "refractive_index": 1.94, "principal_refractive_indices": [1.933, 1.944, 1.944], "birefringence": 0.011, "reflectance_below_the_gap": 0.102, "electronic_polarisability_Å3_per_formula_unit": 14.0, "electronic_permittivity_tensor": [[3.78, 0, 0], [0, 3.78, 0], [0, 0, 3.74]], "born_charges_e": [{"site": "Mn", "mean": 2.4, "tensor": [[2.39, -0.02, -0.02], [0.05, 2.45, -0.03], [-0.16, 0.03, 2.34]]}, {"site": "Te1", "mean": 4.99, "tensor": [[4.71, 0.02, 0], [-0.02, 4.71, 0], [0, 0, 5.55]]}, {"site": "Te2", "mean": 5.0, "tensor": [[5.37, 0.2, 0], [-0.2, 5.37, 0], [0, 0, 4.26]]}, {"site": "O1", "mean": -2.02, "tensor": [[-1.91, 0.19, -0.23], [0.17, -2.32, 0.48], [-0.14, 0.38, -1.84]]}, {"site": "O2", "mean": -2.04, "tensor": [[-1.71, 0.1, -0.15], [0.12, -2.27, 0.4], [-0.07, 0.47, -2.13]]}]}, "ground_state": {"method": "r²SCAN+U", "program": "dft", "energy_above_hull_meV_per_atom": 9, "magnetic_order": "antiferromagnetic"}, "run_times": {"this_property": ["HSE06 single point (40 atoms, 8 k-points, spin-polarised): 57 s on 16 vCPUs (AMD EPYC).", "HSE06 DFPT permittivity and Born charges with their ground state (40 atoms, 8 k-points, spin-polarised): 41 min on 32 vCPUs (Intel Xeon).", "Together these used 22 vCPU-hours."]}}